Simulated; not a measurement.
{"formula": "ZrNbNi2Ge4", "space_group": "P4mm", "property": "magnetocrystalline anisotropy and orbital moments", "method": {"name": "r²SCAN with spin–orbit coupling, in the projected form, by second variation, summed by tetrahedra, without the spins' canting", "program": "dft", "known_error": "On 20 ferromagnetic metals in our tests, given their measured structures and orders, it had the measured easy direction for 16 and the anisotropy constant within a factor of two for 10, but another order can reverse its sign. r²SCAN has no unique form for spins that can tilt. On 60 random magnets with small cells, in the DFT code but with smearing, older PAW data and coarser k-meshes, the spin–orbit part in its multicollinear form, which we trust less, differed from the projected form's by a median of 21%, and had the other sign for 6."}, "notes": ["The anisotropy is for 0 K, and includes the dipolar energy. We haven't tested the orbital moments against measurements.", "An element's sites are numbered as they come in the structure.", "The remaining notes are on the crystal's structure and ground state.", "r²SCAN can give a metal moments that are too large, or that the real one lacks, and can choose the wrong order."], "caution": "The crystal's structure or ground state is in some doubt; see the notes after the results.", "structure": {"cell": {"a": 3.708, "c": 9.011}, "sites": [["Zr", "1a", 0, 0, 0], ["Nb", "1b", 0.5, 0.5, 0.472], ["Ni", "2c", 0.5, 0, 0.7295], ["Ge", "1a", 0, 0, 0.5632], ["Ge", "1b", 0.5, 0.5, 0.8916], ["Ge", "2c", 0.5, 0, 0.2431]], "relaxed_in": "r²SCAN", "starting_structure": "a calculated one from the Open Quantum Materials Database"}, "values": {"anisotropy_constant_MJ_per_m3": 0.092, "anisotropy_energy_meV_per_magnetic_atom": 0.036, "easy_axis": "c", "direction_is_clear_of_the_k_point_error": true, "spin_magnetisation_T": 0.13, "orbital_moments_μB": {"spins along c": {"Zr": 0.001, "Nb": 0.005, "Ni": 0.039}, "spins along a": {"Zr": -0.003, "Nb": -0.001, "Ni": 0.027}}}, "ground_state": {"method": "r²SCAN", "program": "dft", "energy_above_hull_meV_per_atom": 39, "magnetic_order": "ferromagnetic", "kind_of_order_is_decided_in_this_method": false}, "notes_on_the_results": {"notes": ["Spin–orbit coupling is added to the collinear state by second variation. In r²SCAN the spin moments within atomic spheres are Zr 0.13, Nb 0.11, Ni 0.52, Ge2 0.03 μB.", "The easy axis is c. Spins at right angles to it, along a, cost 0.0357 meV per magnetic atom more, so K = 0.092 MJ/m³, to within about 0.024 from the k-points and how they are summed.", "In meV per magnetic atom, the energy along a less that along c is made of +0.0332 from spin–orbit coupling in second variation with smearing, +0.0053 from removing the smearing and −0.0028 from the dipolar fields between the atoms (without a sample's shape). Half the change in each element's spin–orbit energy is Zr −0.0068, Nb +0.0193, Ni +0.0288, Ge −0.0090. That splits what two elements cause together equally between them, and would add up to the first part if second order were exact.", "Orbital moments are means over a site's atoms, projected on orthogonalised (Löwdin) atomic orbitals, in second variation, and positive where parallel to the atom's spin.", "The anisotropy field 2|K|/M would be 1.77 T and the hardness 2.59, but no field, magnetic hardness or energy product is given as a value where μ₀M is under 0.2 T.", "The dipolar part is summed over the spin density of the run without spin–orbit coupling. It leaves out each atom's field on itself, taking an atom to be all the points that lie nearest to it. With touching spheres as the atoms, it would be −0.0027 meV per magnetic atom, in place of −0.0028.", "In its projected form, r²SCAN sees the spin density only along the direction that is being tested, so a tilt of the spins away from that direction has no exchange field. Symmetry lets the spins cant when they lie along some of these directions. The projected form leaves out the energy of that canting, which can exceed the whole anisotropy, and reverse its sign.", "The finest k-mesh has 2,304 points. The directions' energies are summed on it by tetrahedra, which have no smearing but converge more slowly with the k-mesh. The density, the spin and orbital moments and the elements' shares have a Gaussian smearing of 0.1 eV. The PAW data and the cutoff, of 528 eV, are the defaults of the DFT code.", "The remaining notes are on the crystal's structure and ground state.", "The magnetic order is undecided, since the lowest states are too close to rank with confidence."]}, "run_times": {"this_property": ["r²SCAN single point (8 atoms, 288 k-points, spin-polarised): 34 s on 4 vCPUs (Intel Xeon).", "NumPy and SciPy, dipolar sum over the spin density: 5 s on 4 vCPUs (Intel Xeon).", "r²SCAN single point with force-theorem magnetic anisotropy, continued from the converged state (8 atoms, 288 k-points, 2,304-point k-mesh for the non-self-consistent bands, spin-polarised): 4.2 min on 4 vCPUs (Intel Xeon).", "Together these used 19 vCPU-minutes."]}}